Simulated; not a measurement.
{"formula": "Zn2Te3O8", "space_group": "C2/c", "property": "relaxed structure and ground state", "method": {"name": "LDA", "program": "dft", "in_general": "The crystal is relaxed with density functional theory in a plane-wave PAW code, using LDA, the local density approximation, with spin. DFT starts from a learned potential's guess (PET-MAD or PET-OMat) where that lies near the starting structure, and from the starting structure too where the guess goes far. A few collinear magnetic orders are tried wherever a moment survives, and the relaxation keeps the starting symmetry unless such an order lowers it. All this is at 0 K, for perfectly ordered crystals, without zero-point energy, spin–orbit coupling, a Hubbard U or long-range dispersion forces.", "caveats": ["Its PAW files were made for PBE, and in tests two programs' LDA formation energies typically differed by 0.01 eV per atom, and by 0.02 in oxides."]}, "values": {"volume_Å3_per_atom": 13.84, "density_g_per_cm3": 5.92, "formation_energy_eV_per_atom": -1.424, "band_gap_eV": 3.13, "least_direct_gap_eV": 3.14, "magnetic_order": "none"}, "structure": {"cell": {"a": 12.392, "b": 5.115, "c": 11.504, "beta": 99.39}, "sites": [["Zn", "8f", 0.2296, 0.211, 0.3448], ["Te", "4e", 0, 0.8407, 0.25], ["Te", "8f", 0.1329, 0.2026, 0.0498], ["O", "8f", 0.0836, 0.0687, 0.3586], ["O", "8f", 0.1124, 0.1208, 0.6365], ["O", "8f", 0.1933, 0.382, 0.1896], ["O", "8f", 0.2333, 0.5166, 0.4641]], "relaxed_in": "LDA", "starting_structure": "a measured one from the Crystallography Open Database", "before_relaxation": {"space_group": "C2/c", "cell": {"a": 12.71, "b": 5.21, "c": 11.82, "beta": 100}, "sites": [["Zn", "8f", 0.228, 0.2112, 0.3455], ["Te", "4e", 0, 0.8615, 0.25], ["Te", "8f", 0.1368, 0.196, 0.0544], ["O", "8f", 0.0788, 0.072, 0.356], ["O", "8f", 0.112, 0.12, 0.638], ["O", "8f", 0.197, 0.376, 0.1883], ["O", "8f", 0.239, 0.5, 0.465]]}}, "measured": ["Measured at an unlisted temperature: a = 12.710 Å, b = 5.210 Å, c = 11.820 Å and β = 100.00° (Naturwissenschaften 53, 273, 1966; COD 1528555). The relaxed volume is 6.7% smaller. In the measured cell, the relaxed fractional coordinates put every atom within 0.12 Å of its measured place."], "notes_on_the_results": {"notes": ["Relaxed Zn₂Te₃O₈: space group C2/c, 26 atoms in the primitive cell, 13.84 Å³ per atom, 5.92 g/cm³", "Neighbours: Zn has 6 O (5 at 1.97 to 2.12 and 1 at 2.46 Å) [ZnO₆ octahedron, uneven bonds, angles 73 to 104°]. Te1 has 4 O (2 at 1.89 and 2 at 2.07 Å). Te2 has 4 O (3 at 1.90 to 1.97 and 1 at 2.23 Å). O1 has 1 Te at 1.89 Å and 1 Zn at 1.98 Å (Te–O–Zn 126°). O2 has 2 Te at 1.97 and 2.07 Å and 1 Zn at 2.12 Å. O3 has 1 Te at 1.90 Å and 2 Zn at 1.97 and 2.01 Å. O4 has 2 Te at 1.94 and 2.23 Å and 2 Zn at 2.08 and 2.46 Å. The shortest Zn–Zn distance is 3.45 Å.", "Formation energy: −1.424 eV per atom, from hcp Zn (space group P6_3/mmc), trigonal Te (space group P3_121) and O₂ molecules.", "Magnetism: no moments survive from a start with parallel spins.", "Band gap (LDA): 3.13 eV, indirect, from a point near k = (1, 0.2, 0) to a point near k = (1, 0.07, 0). At their nearest, the two edges' k-points lie 0.16 Å⁻¹ apart. The least direct gap is 3.14 eV, at a point near k = (1, 0.13, 0). Here k is in the reciprocal axes of the conventional cell."]}, "run_times": {"this_calculation": ["LDA single point (26 atoms, 30 k-points, spin-polarised): 34 s on 4 vCPUs (Intel Xeon).", "LDA single point (26 atoms, 120 k-points): 6 s on 16 vCPUs (AMD EPYC).", "LDA relaxation (26 atoms, 30 k-points, 8 steps): 8 s on 16 vCPUs (AMD EPYC).", "LDA single point with band energies (26 atoms, 30 k-points, bands at 62 k-points): 8 s on 16 vCPUs (AMD EPYC).", "LDA single point with band energies (26 atoms, 30 k-points, bands at 25 k-points): 32 s on 4 vCPUs (Intel Xeon).", "Together these used 10 vCPU-minutes."]}}